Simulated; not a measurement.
{"formula": "AcBi3S6", "space_group": "P2_1/m", "property": "point defect", "of": {"defect": "Eu on Bi's site", "site": ["Bi", "2e", 0.814, 0.25, 0.5206]}, "method": {"name": "r²SCAN+rVV10 supercell at one k-point, searched from several starting structures in PBEsol, corrected for its size, and set against HSE06's band edges", "program": "VASP 6.6.1, with our DFT code for the band edges and the permittivity, and pydefect 0.10.1 for the correction", "known_error": "Levels of a 4f shell weren't checked against measurement, but in r²SCAN Eu's lay 1.1 and 2.9 eV nearer the valence band, in two crystals, than an empirical model of spectra puts them; formation energies were 0.5 eV off for Schottky and Frenkel pairs, nearly all in halides, and a like calculation of neutral oxygen vacancies was 0.8 eV off."}, "notes": ["Charges from +2 to −2 were calculated, in a supercell of 60 atoms whose images lie 11.6 Å apart. There, at one mean-value k-point, away from Γ, VASP relaxed 19 defect structures with PBEsol, and then, with r²SCAN+rVV10, the best at each charge that the defect held. A relaxation stops, often at its first step in the second functional, once it is predicted to gain under 4 meV more in the first or 8 meV in the second, and that gain is counted. One that runs out of steps may have up to 50 meV left. The size correction (after Kumagai and Oba) uses a static permittivity of 22 to 51 by axis. Of three sites it is on the one that is lowest at a charge of 0, by 0.02 and 0.17 eV in PBEsol. Its other charges were started only there, and on another site its levels may differ.", "Where Eu has a partly filled d or f shell, its levels are less sure, since r²SCAN misplaces such a shell. Spin–orbit coupling is left out, though it is strong in the f shell of Eu.", "Each charge's spin was set by Hund's rule. An electron that might trap itself beside it wasn't sought. Only the nearest neighbours are listed, so longer bonds may be left out.", "The remaining notes are on the crystal's structure and ground state.", "Without spin–orbit coupling, the gap in r²SCAN+rVV10 of a compound of Pb, Bi or Po can be far wider than the real one, as it is in PbTe and Bi₂Te₃.", "With spin–orbit coupling a gap in r²SCAN+rVV10 is usually too narrow, so it needn't be nearer the real one than the gap without."], "structure": {"cell": {"a": 11.604, "b": 4.088, "c": 11.766, "beta": 107.63}, "sites": [["Bi", "2e", 0.0551, 0.25, 0.1645], ["Bi", "2e", 0.3445, 0.25, 0.9042], ["Bi", "2e", 0.814, 0.25, 0.5206], ["Ac", "2e", 0.4545, 0.25, 0.3059], ["S", "2e", 0.0256, 0.25, 0.3835], ["S", "2e", 0.0996, 0.25, 0.9259], ["S", "2e", 0.3816, 0.25, 0.5353], ["S", "2e", 0.5745, 0.25, 0.8969], ["S", "2e", 0.6994, 0.25, 0.2486], ["S", "2e", 0.7572, 0.25, 0.7247]], "relaxed_in": "r²SCAN+rVV10", "starting_structure": "a calculated one from the Open Quantum Materials Database"}, "values": {"host_band_gap_eV": 2.04, "stable_charges": [0, -1], "transition_levels": [{"charges": "0/-1", "above_valence_band_eV": 1.08, "below_conduction_band_eV": 0.96}], "formation_energy_with_fermi_level_at_valence_band_top_eV": {"0": 0.34, "-1": 1.42, "-2": 3.65}, "formation_energy_with_fermi_level_in_mid_gap_eV": 0.34, "growth_for_these_energies": {"favours_the_defect": "most", "chemical_potentials_from_elements_at_0_K_eV": {"Eu": -4.82, "Bi": -0.57}, "in_equilibrium_with": ["solid AcS₂ (structure by analogy)", "solid Eu₂BiS₄ from the Materials Project"]}, "unpaired_electrons": {"0": 6, "-1": 7}, "capture_of_a_carrier": {"charge_before": -1, "captures": "hole", "zero_phonon_line_eV": 1.08, "relaxation_energy_eV": 0.2, "mean_phonon_energy_meV": 26, "huang_rhys_factor": 7.6, "classical_barrier_to_nonradiative_capture_eV": 0.97, "emission_peak_if_radiative_eV": 0.88, "emission_width_at_300_K_eV": 0.25}}, "ground_state": {"method": "r²SCAN+rVV10", "program": "our DFT code", "energy_above_hull_meV_per_atom": 0, "magnetic_order": "none"}, "notes_on_the_results": {"notes": ["Aligned by the mean electrostatic potential, HSE06's valence-band top lies 0.29 eV below r²SCAN+rVV10's, and its conduction-band bottom 0.11 eV above r²SCAN+rVV10's, whose gap is 1.64 eV with the supercell's settings. These values leave out spin–orbit coupling, which narrows the ground state's gap by 0.62 eV. Unless it is said below, a deep level stays put while those edges move, so its depth changes by that edge's shift.", "At a charge of 0, with six unpaired electrons and 94% of the atoms' spin on one Eu, it has 7 S at 2.85 to 3.18 Å, where Bi had 7 S at 2.68 to 3.32 Å. At a charge of −1, with seven unpaired electrons and 97% of the atoms' spin on one Eu, it has 7 S at 2.91 to 3.15 Å, where Bi had 7 S at 2.68 to 3.32 Å.", "At a charge of −1 the defect can capture a hole from the valence-band top, which frees 1.08 eV. The atoms then move, by 1.8 amu^½ Å in mass-weighted distance, and give 0.20 eV to phonons, so the emission peaks at 0.88 eV. Of that relaxation, 0.11 eV is the correction for the cell's size, mostly for the ions' polarisation beyond it. The motion and its forces are only those within the cell. By the forces that set off that motion, the phonons' mean energy is 26 meV, and so the Huang–Rhys factor is 7.6. That makes the band 0.17 eV wide at half its height in the cold, and 0.25 eV at 300 K. The two states' parabolas cross 0.97 eV up, which is the classical barrier to capture without light. Any error in HSE06's gap passes into these energies. Stiff modes rule the phonons' mean energy, so the Huang–Rhys factor is a lower bound. This isn't the light of a transition within Eu's own d or f shells, which wasn't calculated. In our tests in GaN, this method's emission peaks were 0.15 to 0.9 eV too low.", "With the Fermi level less than 0.62 eV below the conduction-band bottom its energy is below zero, so it would form until it had pushed the Fermi level back."]}, "run_times": {"this_property": ["Our DFT code, r²SCAN single point, 2 runs (20 atoms): 63 s (18 k-points) and 72 s (84 k-points) on 4 vCPUs (Intel Xeon).", "Our DFT code, r²SCAN single point with band energies, 3 runs (20 atoms, 18 k-points): from 47 s (bands at 35 k-points) to 75 s (bands at 67 k-points) on 4 vCPUs (Intel Xeon), summing to 3.2 min.", "Our DFT code, r²SCAN single point with band energies (20 atoms, 48 k-points, bands at 4 k-points): 26 s on 16 vCPUs (Intel Xeon).", "Our DFT code, HSE06 single point with band energies (20 atoms, 15 k-points, bands at 3 k-points): 1.9 min on 32 vCPUs (Intel Xeon).", "Our DFT code, r²SCAN DFPT Γ-point phonons, permittivity and Born charges with their ground state (20 atoms, 36 k-points, 144-point k-mesh for the field's response in a reduced basis): 36 min on 16 vCPUs (Intel Xeon).", "Our DFT code, r²SCAN DFPT permittivity and Born charges with their ground state (20 atoms, 120 k-points, 384-point k-mesh for the field's response in a reduced basis): 20 min on 16 vCPUs (Intel Xeon).", "pydefect, finite-size charge corrections, 18 runs: 2 to 3 s each on 4 vCPUs, summing to 40 s.", "Its runs, timed or not, include those on the perfect crystal, and any on an element, but not those behind its hull of competing phases."]}}